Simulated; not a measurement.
{"formula": "WSI", "space_group": "F-43m", "property": "spin–orbit splittings at the band edges", "method": {"name": "r²SCAN with spin–orbit coupling", "program": "dft", "known_error": "In our tests on 11 semiconductors with no atom heavier than tellurium, r²SCAN's split-off energies were typically 5% under the measured ones (in Carrier and Wei, arXiv:cond-mat/0403409), while its gaps are usually too narrow, and its spin splittings have had only one test against measurement (Sakano et al., arXiv:1205.3005)."}, "notes": ["The bands, and so the gap, were made self-consistent with spin–orbit coupling, with no atom moved.", "The remaining notes are on the crystal's structure and ground state.", "The gap in r²SCAN is typically 20 to 30% too narrow, by our tests.", "With spin–orbit coupling a gap in r²SCAN is usually too narrow, so it needn't be nearer the real one than the gap without."], "values": {"r²SCAN_gap_without_the_coupling_eV": 1.33, "r²SCAN_gap_with_the_coupling_eV": 1.19, "valence_top_at": "Γ", "conduction_bottom_at": "X", "valence_split_off_energy_eV": 0.27, "valence_spin_splitting_meV": 0, "valence_spin_splitting_coefficient_α_eV_Å": "under 0.05", "conduction_spin_splitting_meV": 0, "conduction_spin_splitting_coefficient_α_eV_Å": 0.07}, "structure": {"cell": {"a": 10.441}, "sites": [["W", "16e", 0.0935, 0.0935, 0.0935], ["S", "16e", 0.872, 0.872, 0.872], ["I", "16e", 0.3734, 0.3734, 0.3734]], "relaxed_in": "r²SCAN", "starting_structure": "a calculated one from the Alexandria database"}, "ground_state": {"method": "r²SCAN", "program": "dft", "energy_above_hull_meV_per_atom": 76, "magnetic_order": "none"}, "notes_on_the_results": {"notes": ["Without the coupling, the valence edge at Γ is a threefold level. With it, the edge there is twofold, counting spins, and a fourfold level lies 266 meV lower, which is the split-off energy. The coupling has the reverse of its sign in p orbitals, so papers often give this energy a minus sign.", "Without the coupling, the conduction edge isn't a threefold level that lies clear of the other bands, so it gets no split-off energy.", "Spins at the valence edge: the band's two branches lie within 1 meV of each other. Near Γ they have no splitting that is linear in k, or one with a coefficient under 0.05 eV Å.", "Spins at the conduction edge: the band's two branches lie within 1 meV of each other. Near X they part by 2αk, with a linear coefficient α of 0.07 eV Å across [1 0 0] and next to nothing along it. The spins turn the opposite way to k as k goes round the point, in Dresselhaus's pattern. Their component along any one axis makes up at most 50% of their squared length, with each direction of k weighted by its splitting squared. The points that are equivalent to it, or nearly, have other axes, and over them all the share is 33%. Rashba's pattern makes up 0% of the spins' squared length, with the same weights."]}, "run_times": {"this_property": ["r²SCAN+SOC single point with band energies (12 atoms, 3×3×3 k-mesh, with a search for the band edges over many further k-points): 23 s on 16 vCPUs (Intel Xeon)."]}}